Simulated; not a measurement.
{"formula": "Cs2Rb2IrO4", "space_group": "C2/m", "property": "magnetic ground state among collinear orders", "method": {"name": "r²SCAN", "program": "dft", "known_error": "On insulators without a U in our tests, it told rightly whether a magnet has a net moment or is an antiferromagnet in 124 of 135, missed measured ordered moments by 0.4 μB on average, and gave an order to 9 of 22 that really have none. Its competing phases and elements may have used any of our builds. Put on one zero, their energies agreed within 0.13 meV per atom in nine of ten, but about one magnetic run in fifty ended in another state."}, "notes": ["The moments are spins alone, and a site's is that within a sphere whose radius is about 0.4 of its atom's shortest bond. That holds only a third to three quarters of a 4d or 5d ion's spin.", "The values with spin–orbit coupling rest on a further run, with no atom moved and the spins started along c. All the others leave it out.", "With spin–orbit coupling a gap in r²SCAN is usually too narrow, so it needn't be nearer the real one than the gap without.", "The magnetic orders were compared without spin–orbit coupling, which is strong on Ir, and can change which is lowest."], "caution": "Some of these results are doubtful; see the notes after them.", "structure": {"cell": {"a": 10.308, "b": 6.642, "c": 6.39, "beta": 109.43}, "sites": [["Cs", "4i", 0.3867, 0, 0.1709], ["Rb", "4i", 0.1931, 0, 0.5907], ["Ir", "2a", 0, 0, 0], ["O", "8j", 0.1109, 0.2038, 0.1891]], "relaxed_in": "r²SCAN", "starting_structure": "a calculated one, made by putting other elements into a structure from the Materials Project or the Crystallography Open Database and relaxing it with the learned potential PET-OMat"}, "values": {"magnetic_order": "antiferromagnetic", "kind_of_order_is_decided_in_this_method": true, "net_moment_μB_per_formula_unit": 0.0, "site_moments_μB": {"Ir": [1.16, -1.16], "O": [0.28, -0.28]}, "with_spin_orbit": {"sizes_of_spin_moments_μB": {"Ir": 1.11, "O": 0.27}}, "without_it_on_the_same_k_points": {"sizes_of_spin_moments_μB": {"Ir": 1.16, "O": 0.28}}, "list_of_orders": [{"order": "the ground state's order (spins opposed in all of the Ir–Ir pairs at 6.13 Å and all at 6.39 Å)", "energy_meV_per_magnetic_atom": -5.0}, {"order": "spins opposed in all of the Ir–Ir pairs at 6.13 Å and none at 6.39 Å", "energy_meV_per_magnetic_atom": -4.9}, {"order": "spins opposed in half of the Ir–Ir pairs at 6.13 Å and none at 6.39 Å", "energy_meV_per_magnetic_atom": -3.4}, {"order": "spins opposed in half of the Ir–Ir pairs at 6.13 Å and all at 6.39 Å", "energy_meV_per_magnetic_atom": -2.9}, {"order": "parallel spins", "energy_meV_per_magnetic_atom": 0}]}, "ground_state": {"method": "r²SCAN", "program": "dft", "energy_above_hull_meV_per_atom": 0}, "notes_on_the_results": {"notes": ["By their coarse meshes of k-points, the list's energies can be several meV off.", "Spins are opposed in all of the Ir–Ir pairs at 6.13 Å and in all at 6.39 Å. With its spins parallel, the net moment is 3.00 μB per formula unit, which counts the spin outside the spheres too.", "This is the lowest state found from seven collinear starts. The list's distances and energies, per Ir, are from rougher runs with fewer k-points, on the structure relaxed from parallel spins. With the full k-points, and relaxed only where that promised a gain, this state lies 5.0 meV per Ir below parallel spins. Relaxing this order promised next to no gain, so its structure is the one to which the parallel start relaxed. The list leaves out further states, from +0.2 up.", "Without a U, the gap in r²SCAN of a compound with moments on an open d shell can be several times too narrow."]}}